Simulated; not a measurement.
{"material": "amorphous Al₆₅B₃₅ oxide", "family": "silicate glasses and oxynitrides", "design": {"base": "Al", "second": "B", "second_percent": 35, "third": null, "third_percent": 0, "fourth": null, "fourth_percent": 0, "nitrogen": 0}, "nominal_atomic_percent": {"Al": 26.0, "B": 14.0, "O": 60.0}, "method": "One cell of this glass, which learned potentials quenched from the melt and DFT then relaxed. One cell's values scatter about the glass's. Springs kept the hot anions from pairing. So fast a quench leaves more disorder than a real glass has, and the composition may really crystallise or unmix. VASP then calculated the cells in r²SCAN+rVV10 at one k-point, without spin. A cell counts as relaxed if no force is over 0.15 eV/Å. A learned potential proposes how the ions follow a strain or a field, and directions in which it slides are pinned. That can leave one cell's modulus a fifth too high. The moduli are Voigt's averages, an upper bound. Neighbours are counted within 1.32 times the cation's usual distance to its three nearest anions, and their means are over the cations. The mean bond length averages each kind of bond's median. The formation energy is from the elements' crystals and molecules, whose runs had their own cutoff and k-meshes, with no correction. The electrons' responses are plain r²SCAN's. The spectrum is of independent electrons on a finer mesh, with the empty bands raised by HSE06's shift. Tauc's line is fitted where α is 30,000 to 200,000 per cm, and no gap is given where it ends well below the cells' lowest transitions. The index is at 633 nm, from ε∞ in a finite field, with that spectrum's dispersion.", "check_against_measurements": {"summary": "Against measurements on dense films and bulk glasses of oxides and oxynitrides, this method's mean error, and its root-mean-square error in a change, were: density 1% low and 5% (45 cases); Young's modulus 18% low and 21% (29 cases); index 1% high and 3% (34 cases); dielectric constant κ 3% low and 37% (76 cases); Tauc gap 13% low and 23% (31 cases, and 1 with no value). Over amorphous materials of all sorts, they were 1% high and 2% for 50 bond lengths, and 1% high and 13% for 53 coordination numbers. No formation energy or thermal conductivity was compared.", "properties": {"density": {"bar": "met", "least_change_taken_as_resolved": "12%"}, "Young's modulus": {"bar": "missed, with an error in a change of 21% (23% among films), against a bar of 11% and 64% for predicting no change", "least_change_taken_as_resolved": "26%"}, "refractive index": {"bar": "missed, with an error in a change of 4.1% among films, against a bar of 3.5% and 19% for predicting no change", "least_change_taken_as_resolved": "7%"}, "dielectric constant κ": {"bar": "missed, with an error in a change of 37% (45% among films), against a bar of 15% and 90% for predicting no change", "least_change_taken_as_resolved": "57%"}, "Tauc gap": {"bar": "missed, with an error in a change of 23%, against a bar of 9% and 39% for predicting no change", "least_change_taken_as_resolved": "26%"}, "mean bond length": {"bar": "missed, with an error in a change of 2.7% among films, against a bar of 2% and 22% for predicting no change", "least_change_taken_as_resolved": "4%"}, "mean coordination number": {"bar": "missed, with an error in a change of 13% (15% among films), against a bar of 10% and 69% for predicting no change", "least_change_taken_as_resolved": "17%"}}}, "atoms_in_the_cell": {"Al": 26, "B": 14, "O": 60}, "density_g_per_cm3": 2.9, "youngs_modulus_gpa": 127.837, "mean_coordination": 4.15, "mean_bond_length_angstrom": 1.697, "formation_energy_ev_per_atom": -2.976, "static_dielectric_constant": 6.852, "refractive_index": 1.633, "tauc_gap_ev": 6.395, "bulk_modulus_gpa": 77.788, "shear_modulus_gpa": 52.132, "electronic_dielectric_constant": 2.634, "hse06_gap_between_levels_at_gamma_ev": 6.174, "failures": [], "structure_from_the_learned_potential": {"cubic_cell_side_angstrom": 10.109, "positions_angstrom": {"Al": [[8.374, 3.637, 7.795], [7.723, 5.693, 6.45], [0.286, 6.391, 7.589], [5.961, 2.914, 9.626], [9.274, 9.021, 9.586], [1.335, 2.755, 8.768], [4.804, 6.734, 6.311], [1.6, 4.225, 3.849], [9.99, 6.71, 4.432], [3.869, 0.581, 2.124], [3.32, 5.03, 9.108], [0.128, 1.796, 3.778], [5.167, 5.004, 4.297], [2.061, 8.093, 5.981], [4.23, 7.998, 0.537], [4.327, 1.753, 7.749], [5.694, 3.015, 2.601], [1.602, 7.153, 9.672], [5.225, 1.484, 4.802], [2.259, 6.137, 1.977], [9.312, 5.875, 1.462], [5.973, 10.033, 10.085], [4.633, 9.217, 7.386], [6.103, 5.157, 0.981], [2.648, 3.088, 1.602], [7.825, 0.694, 2.716]], "B": [[5.534, 4.544, 7.701], [7.113, 7.22, 0.304], [7.265, 8.425, 6.364], [1.962, 0.111, 7.714], [9.289, 2.908, 1.421], [9.815, 1.207, 7.806], [2.599, 3.108, 6.185], [9.028, 4.042, 5.197], [2.568, 1.025, 4.576], [8.737, 8.216, 3.184], [1.63, 9.666, 0.752], [8.709, 0.328, 5.632], [8.328, 1.552, 9.754], [3.439, 7.433, 3.801]], "O": [[4.933, 9.53, 1.369], [2.43, 8.679, 0.126], [8.806, 6.861, 2.795], [5.882, 8.212, 6.485], [7.459, 0.82, 0.589], [7.627, 9.677, 5.995], [8.073, 3.514, 6.016], [3.491, 7.373, 2.425], [9.913, 2.7, 7.884], [6.832, 4.93, 7.911], [2.295, 0.578, 1.362], [2.677, 8.341, 4.39], [5.071, 3.23, 4.424], [0.797, 6.458, 0.975], [1.4, 9.342, 6.93], [7.627, 8.381, 9.952], [5.098, 8.83, 9.071], [6.658, 3.361, 1.108], [2.255, 3.555, 10.028], [8.095, 7.413, 6.631], [0.287, 9.527, 0.721], [4.093, 6.45, 4.579], [1.454, 2.724, 2.85], [9.608, 0.833, 6.505], [3.289, 0.285, 7.935], [5.757, 4.905, 2.689], [2.741, 3.069, 7.602], [9.451, 2.315, 0.201], [6.298, 1.404, 3.313], [6.126, 5.686, 5.597], [9.496, 4.196, 1.678], [5.145, 1.38, 9.351], [4.468, 5.448, 7.599], [7.8, 6.006, 0.471], [9.009, 2.026, 2.445], [3.234, 6.413, 0.191], [0.832, 6.848, 5.993], [10.101, 3.416, 4.644], [5.329, 3.205, 7.66], [3.784, 0.681, 3.941], [2.933, 4.603, 2.472], [8.908, 0.534, 8.787], [0.106, 7.735, 8.784], [7.564, 2.513, 8.914], [3.547, 7.851, 6.903], [1.365, 0.636, 4.255], [4.917, 4.414, 9.882], [8.771, 0.843, 4.372], [1.15, 5.907, 3.487], [5.799, 6.982, 0.675], [9.164, 5.217, 7.63], [5.15, 0.772, 6.442], [4.219, 2.296, 1.834], [2.415, 4.18, 5.439], [2.816, 1.841, 5.688], [1.124, 0.979, 8.41], [8.868, 5.405, 5.001], [1.759, 5.81, 8.435], [9.546, 8.407, 4.26], [7.913, 9.08, 2.578]]}}, "structure_relaxed_by_dft": {"cubic_cell_side_angstrom": 10.125, "positions_angstrom": {"Al": [[8.389, 3.643, 7.811], [7.741, 5.698, 6.462], [0.29, 6.403, 7.606], [5.971, 2.925, 9.642], [9.289, 9.035, 9.599], [1.36, 2.769, 8.755], [4.82, 6.75, 6.321], [1.603, 4.227, 3.835], [10.016, 6.718, 4.442], [3.868, 0.588, 2.125], [3.338, 5.059, 9.125], [0.117, 1.802, 3.775], [5.178, 5.012, 4.308], [2.068, 8.101, 6.0], [4.236, 8.014, 0.551], [4.339, 1.758, 7.762], [5.693, 3.021, 2.604], [1.609, 7.165, 9.69], [5.222, 1.482, 4.803], [2.267, 6.148, 1.978], [9.33, 5.883, 1.46], [5.965, 10.063, 10.115], [4.647, 9.23, 7.411], [6.121, 5.165, 0.99], [2.642, 3.088, 1.589], [7.831, 0.701, 2.731]], "B": [[5.548, 4.557, 7.724], [7.123, 7.232, 0.3], [7.286, 8.44, 6.394], [1.974, 0.111, 7.732], [9.286, 2.916, 1.426], [9.837, 1.21, 7.826], [2.597, 3.091, 6.17], [9.051, 4.05, 5.202], [2.553, 1.005, 4.562], [8.749, 8.235, 3.203], [1.632, 9.687, 0.744], [8.727, 0.333, 5.651], [8.333, 1.552, 9.775], [3.443, 7.45, 3.811]], "O": [[4.93, 9.548, 1.381], [2.434, 8.692, 0.121], [8.846, 6.881, 2.792], [5.899, 8.225, 6.519], [7.458, 0.819, 0.591], [7.649, 9.696, 6.032], [8.094, 3.53, 6.03], [3.492, 7.39, 2.43], [9.932, 2.711, 7.906], [6.853, 4.934, 7.919], [2.303, 0.59, 1.343], [2.675, 8.354, 4.407], [5.074, 3.234, 4.427], [0.805, 6.457, 0.974], [1.414, 9.36, 6.94], [7.655, 8.386, 9.966], [5.109, 8.849, 9.1], [6.665, 3.363, 1.113], [2.272, 3.562, 10.026], [8.111, 7.418, 6.647], [0.286, 9.538, 0.718], [4.108, 6.465, 4.59], [1.442, 2.73, 2.834], [9.637, 0.837, 6.519], [3.306, 0.284, 7.947], [5.764, 4.91, 2.698], [2.756, 3.055, 7.59], [9.45, 2.318, 0.209], [6.296, 1.403, 3.314], [6.142, 5.692, 5.608], [9.496, 4.207, 1.684], [5.145, 1.39, 9.375], [4.483, 5.469, 7.616], [7.808, 6.012, 0.482], [9.008, 2.029, 2.454], [3.24, 6.432, 0.193], [0.837, 6.86, 6.009], [10.121, 3.42, 4.643], [5.337, 3.212, 7.695], [3.784, 0.678, 3.935], [2.929, 4.605, 2.457], [8.926, 0.534, 8.805], [0.111, 7.744, 8.804], [7.572, 2.519, 8.927], [3.56, 7.87, 6.912], [1.349, 0.626, 4.221], [4.934, 4.436, 9.9], [8.776, 0.847, 4.386], [1.162, 5.918, 3.496], [5.806, 6.994, 0.681], [9.188, 5.221, 7.637], [5.152, 0.777, 6.446], [4.216, 2.303, 1.835], [2.426, 4.165, 5.419], [2.788, 1.819, 5.677], [1.138, 0.986, 8.427], [8.891, 5.419, 5.009], [1.77, 5.825, 8.448], [9.546, 8.413, 4.295], [7.923, 9.101, 2.594]]}}, "run_times": ["melt and quench on the learned potential PET-MAD-S 1.6 (with VASP's single points, to correct its pressure), 6 runs (100 atoms): 6,160 to 7,909 s each on 4 vCPUs (AMD EPYC).", "r²SCAN+rVV10 relaxation in VASP, 6 runs (100 atoms): 205 to 458 s each on 16 vCPUs (AMD EPYC, Intel Xeon).", "r²SCAN response to a field in VASP, 4 runs (100 atoms): 666 to 1,438 s each on 16 vCPUs (AMD EPYC).", "r²SCAN+rVV10 force constants in VASP, 4 runs (100 atoms): 356 to 914 s each on 16 vCPUs (AMD EPYC, Intel Xeon).", "r²SCAN+rVV10 elastic constants in VASP, 6 runs (100 atoms): 471 to 1,249 s each on 16 vCPUs (AMD EPYC, Intel Xeon).", "HSE06 levels in VASP, 4 runs (100 atoms): 81 to 263 s each on 16 vCPUs (AMD EPYC).", "r²SCAN optical spectrum in VASP, 4 runs (100 atoms): 308 to 485 s each on 16 vCPUs (AMD EPYC)."]}